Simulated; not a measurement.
{"formula": "BaAg2SiTe2Se2", "space_group": "C2", "property": "large polarons", "method": {"name": "r²SCAN+rVV10, by Fröhlich's model and Feynman's solution of it, from the band masses, the Born charges and the vibrations at Γ, with the response to a field in r²SCAN", "program": "dft", "known_error": "In our tests on six simple semiconductors and halides, the electrons' coupling lay within 20% of the value that follows from measurements in five (listed by Devreese, arXiv:cond-mat/0004497) and was half of it in CuCl (whose measured phonon we took from memory), and holes, edges of d or f bands and compounds of Pb, Bi or Po weren't tested."}, "notes": ["Spin–orbit coupling is left out. Where an edge is made of the levels of Te or Se, other than s levels, it can change that carrier's mass severalfold, and the other values change with the mass.", "Masses are in electron masses, at the polar phonons' energy from each band edge, and α is the Fröhlich coupling. The model leaves out short-range forces, which can trap a carrier whatever its α.", "Here k is in the reciprocal vectors of the cell that is given.", "The remaining notes are on the crystal's structure and ground state.", "r²SCAN+rVV10 puts Cu's and Ag's filled d levels too high, so such a compound's gap is typically 0.6 to 1.1 eV too narrow, and can close."], "caution": "Some of these results are doubtful; see the notes after them.", "structure": {"cell": {"a": 10.027, "b": 8.425, "c": 7.299, "beta": 132.49}, "sites": [["Ag", "2a", 0, 0, 0], ["Ag", "2a", 0, 0.3561, 0], ["Ba", "2b", 0, 0.6536, 0.5], ["Si", "2b", 0, 0.1374, 0.5], ["Te", "4c", 0.2028, 0.3061, 0.8869], ["Se", "4c", 0.1829, -0.0114, 0.4885]], "relaxed_in": "r²SCAN+rVV10", "starting_structure": "a calculated one from the Open Quantum Materials Database"}, "values": {"electron_frohlich_coupling": null, "electron_polaron_binding_meV": null, "electron_polaron_mass_m_e": null, "hole_frohlich_coupling": null, "hole_polaron_binding_meV": null, "hole_polaron_mass_m_e": null, "mean_longitudinal_polar_phonon_meV": null}, "ground_state": {"method": "r²SCAN+rVV10", "program": "dft", "energy_above_hull_meV_per_atom": 39, "magnetic_order": "none"}, "notes_on_the_results": {"notes": ["A polar vibration is so soft that the coupling depends on small errors in the forces. The lowest polar one lies at 18 cm⁻¹, and its kinetic energy is 79% Ag and 13% Te. Adding (2.5 meV)² to the square of each vibration's energy changes the coupling by more than our limit of 8%.", "ε∞ is 7.59 and ε₀ is 17.1, and 1/ε∞ − 1/ε₀, as a mean over directions, is 0.0698. The longitudinal polar modes that screen most lie between 3 and 44 meV. One mean stands for them only roughly. Of all this, only ε∞ counts as a value.", "Electrons, at the zone-boundary point k = (0, 1, 0): the conductivity mass is 0.42, and α uses ⟨√m⟩² = 0.42. Summed over the polar modes, α is 1.85, and with a mean phonon of 10 meV the length √(ħ/2mω) is 30.0 Å. The polaron is bound by 19.0 meV, and its mass is 0.59. None of these numbers for the electrons counts as a value, since they rest on that soft vibration.", "Holes, at the zone-boundary point k = (0, 1, 0): the conductivity mass is 0.35, and α uses ⟨√m⟩² = 0.36. Summed over the polar modes, α is 1.67, and with a mean phonon of 10 meV the length √(ħ/2mω) is 32.2 Å. The polaron is bound by 17.5 meV, and its mass is 0.49. None of these numbers for the holes counts as a value, since they rest on that soft vibration.", "The lowest vibration at Γ, at 18 cm⁻¹, is too near zero to tell whether the crystal would distort.", "With so narrow a calculated gap, ε∞ and a light band's mass can be far off, and the polarons' values with them."]}, "run_times": {"this_property": ["r²SCAN+rVV10 finite-difference Γ-point phonons with their ground state, 2 runs (8 atoms): 2.5 min (180 k-points) and 15 min (648 k-points) on 16 vCPUs.", "r²SCAN DFPT permittivity and Born charges with their ground state (8 atoms, 180 k-points, further k-points of its own for the field's response): 3.7 min on 16 vCPUs (Intel Xeon).", "r²SCAN+rVV10 single point with band energies (8 atoms, 105 k-points, bands at 98 k-points): 8 s on 16 vCPUs (AMD EPYC).", "Together these used 5.7 vCPU-hours."]}}